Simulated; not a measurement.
{"material": "amorphous C₉₄H₆ at 2.896 g/cm³", "family": "covalent amorphous films", "design": {"base": "C", "second": "H", "second_percent": 6, "third": null, "third_percent": 0, "fourth": null, "fourth_percent": 0, "packing": 86}, "nominal_atomic_percent": {"C": 94.0, "H": 6.0}, "method": "One cell of this glass, which learned potentials quenched from the melt and DFT then relaxed. One cell's values scatter about the glass's. Springs hindered gas molecules from forming while it was hot, and where there is Si they also hinder any O from bonding to C or H. The density is an input. So fast a quench leaves far more dangling bonds than a real film has, and the composition may really crystallise or unmix. VASP then calculated the cells in r²SCAN+rVV10 at one k-point, without spin. A cell counts as relaxed if no force is over 0.15 eV/Å. A learned potential proposes how the ions follow a strain or a field, and directions in which it slides are pinned. That can leave one cell's modulus a fifth too high. The moduli are Voigt's averages, an upper bound. Neighbours are counted within 0.4 Å of the sum of their covalent radii but not across four-membered rings, and their means are over the atoms other than hydrogen. The mean bond length averages each kind of bond's median, and leaves out bonds to hydrogen. The formation energy is from the elements' crystals and molecules, whose runs had their own cutoff and k-meshes, with no correction. The electrons' responses are plain r²SCAN's. The spectrum is of independent electrons on a finer mesh, with the empty bands raised by HSE06's shift. The index is at 633 nm, from ε∞ in a finite field, with that spectrum's dispersion. A defect's absorption can pull a cell's index below √ε∞.", "check_against_measurements": {"summary": "Against measurements on deposited films, at their measured densities, this method's mean error, and its root-mean-square error in a change, were: Young's modulus 15% high and 31% (9 cases, and 4 with no value); index 31% high and 76% (10 cases, and 7 with no value); dielectric constant κ 4% low and 23% (13 cases, and 1 with no value). Over amorphous materials of all sorts, they were 1% high and 2% for 50 bond lengths, and 1% high and 13% for 53 coordination numbers. The index did no better than predicting no change. No formation energy or thermal conductivity was compared.", "properties": {"Young's modulus": {"bar": "missed, with an error in a change of 31%, against a bar of 22% and 143% for predicting no change", "least_change_taken_as_resolved": "37%"}, "dielectric constant κ": {"bar": "missed, with an error in a change of 23%, against a bar of 15% and 40% for predicting no change", "least_change_taken_as_resolved": "27%"}, "mean bond length": {"bar": "missed, with an error in a change of 2.7% among films, against a bar of 2% and 22% for predicting no change", "least_change_taken_as_resolved": "4%"}, "mean coordination number": {"bar": "missed, with an error in a change of 13% (15% among films), against a bar of 10% and 69% for predicting no change", "least_change_taken_as_resolved": "17%"}}, "failed": {"refractive index": "an error in a change of 76%, against a bar of 3.5% and 18% for predicting no change"}}, "atoms_in_the_cell": {"C": 96, "H": 6}, "density_g_per_cm3": 2.896, "youngs_modulus_gpa": 603.158, "mean_coordination": 3.667, "mean_bond_length_angstrom": 1.509, "formation_energy_ev_per_atom": 0.593, "pressure_gpa": 9.249, "bulk_modulus_gpa": 321.325, "shear_modulus_gpa": 254.036, "failures": [], "structure_from_the_learned_potential": {"cubic_cell_side_angstrom": 8.727, "positions_angstrom": {"C": [[2.743, 7.58, 7.515], [1.436, 0.834, 6.84], [3.845, 2.504, 3.121], [8.608, 2.587, 5.229], [7.375, 3.279, 4.953], [1.713, 2.266, 6.815], [3.833, 5.088, 1.498], [1.907, 7.487, 6.222], [5.073, 8.404, 0.939], [6.44, 7.096, 8.071], [8.695, 5.144, 3.091], [2.592, 4.596, 5.177], [7.646, 3.513, 1.48], [5.731, 5.876, 6.183], [5.842, 3.982, 2.726], [4.615, 3.696, 3.496], [1.525, 5.708, 1.579], [0.584, 7.775, 3.715], [0.554, 6.932, 6.698], [3.426, 1.142, 5.421], [4.309, 5.839, 6.609], [2.112, 3.877, 0.11], [1.89, 0.175, 5.659], [2.339, 6.749, 5.133], [0.593, 0.432, 1.644], [6.121, 2.622, 5.088], [1.021, 0.385, 4.422], [4.041, 6.112, 3.823], [6.062, 1.593, 2.087], [6.513, 2.943, 2.141], [6.129, 4.929, 0.118], [6.19, 0.595, 1.128], [5.808, 4.951, 5.006], [1.391, 5.607, 3.026], [5.897, 7.088, 5.087], [7.157, 7.801, 4.844], [3.793, 4.436, 7.123], [7.575, 5.845, 2.062], [3.16, 7.216, 3.194], [0.986, 4.53, 0.929], [8.002, 7.178, 1.525], [3.818, 8.656, 1.411], [1.706, 2.507, 8.36], [3.678, 4.849, 3.067], [0.882, 3.14, 6.027], [0.734, 0.134, 7.963], [3.912, 1.994, 7.73], [2.393, 4.824, 7.629], [8.173, 7.054, 4.42], [7.972, 5.046, 7.234], [7.418, 4.887, 0.891], [5.753, 3.59, 8.418], [8.469, 4.583, 8.63], [0.013, 0.861, 0.322], [1.799, 6.88, 3.776], [6.079, 1.265, 5.193], [3.024, 1.244, 1.335], [6.45, 1.319, 7.884], [3.168, 2.288, 6.387], [8.25, 5.549, 4.59], [2.0, 1.031, 3.483], [3.558, 2.52, 1.786], [4.995, 3.66, 4.984], [7.289, 0.425, 0.137], [0.256, 5.564, 6.209], [6.606, 5.746, 7.474], [0.164, 3.833, 2.204], [4.335, 3.425, 8.227], [3.443, 5.917, 5.252], [8.512, 1.173, 4.848], [4.007, 6.804, 7.759], [5.221, 5.727, 1.112], [7.274, 0.522, 4.934], [6.73, 2.672, 8.179], [2.23, 0.189, 7.98], [8.054, 3.099, 0.039], [1.424, 4.577, 6.245], [2.315, 4.52, 3.65], [3.665, 3.632, 5.852], [7.626, 7.626, 0.034], [0.052, 7.614, 7.749], [2.72, 6.26, 8.288], [5.508, 6.072, 3.944], [2.733, 6.238, 1.038], [5.165, 7.093, 0.174], [5.084, 1.135, 7.273], [3.203, 1.546, 3.987], [2.781, 1.404, 8.618], [3.143, 7.449, 1.809], [7.174, 4.6, 4.785], [4.866, 0.854, 5.939], [0.067, 8.051, 2.285], [6.094, 5.558, 2.536], [0.371, 2.197, 0.04], [1.766, 1.0, 2.134], [3.514, 3.728, 0.821]], "H": [[7.64, 4.097, 6.833], [1.99, 3.531, 3.415], [0.644, 2.969, 2.634], [5.075, 7.793, 5.229], [5.361, 1.29, 2.839], [6.294, 7.807, 7.265]]}}, "structure_relaxed_by_dft": {"cubic_cell_side_angstrom": 8.727, "positions_angstrom": {"C": [[2.787, 7.625, 7.464], [1.437, 0.868, 6.854], [3.831, 2.467, 3.148], [8.602, 2.588, 5.244], [7.381, 3.27, 4.907], [1.702, 2.299, 6.839], [4.285, 4.685, 1.677], [1.971, 7.555, 6.162], [5.055, 8.414, 0.906], [6.444, 7.099, 8.067], [8.671, 5.124, 3.079], [2.602, 4.581, 5.199], [7.632, 3.523, 1.466], [5.723, 5.883, 6.191], [5.577, 4.059, 2.526], [4.582, 3.65, 3.584], [1.558, 5.696, 1.595], [0.568, 7.766, 3.725], [0.632, 6.949, 6.654], [3.374, 1.131, 5.436], [4.303, 5.829, 6.631], [2.15, 3.893, 0.156], [1.924, 0.234, 5.665], [2.464, 6.89, 5.025], [0.593, 0.407, 1.644], [6.127, 2.609, 5.091], [1.011, 0.38, 4.431], [4.029, 6.026, 3.826], [6.069, 1.643, 1.996], [6.45, 2.957, 2.039], [6.169, 4.952, 0.082], [6.167, 0.694, 0.91], [5.808, 4.944, 5.016], [1.367, 5.566, 3.055], [5.869, 7.089, 5.089], [7.135, 7.797, 4.838], [3.798, 4.439, 7.154], [7.579, 5.835, 2.07], [3.142, 7.19, 3.309], [1.005, 4.52, 0.93], [8.02, 7.167, 1.523], [3.841, 8.659, 1.443], [1.734, 2.519, 8.396], [3.667, 4.772, 3.132], [0.867, 3.16, 6.047], [0.765, 0.134, 7.952], [3.914, 1.988, 7.738], [2.397, 4.843, 7.675], [8.149, 7.046, 4.411], [8.002, 5.087, 7.213], [7.437, 4.888, 0.879], [5.783, 3.591, 8.395], [8.507, 4.592, 8.625], [0.04, 0.84, 0.334], [1.747, 6.81, 3.748], [6.067, 1.257, 5.201], [2.991, 1.252, 1.352], [6.377, 1.277, 8.056], [3.166, 2.299, 6.406], [8.247, 5.554, 4.585], [1.97, 1.035, 3.486], [3.532, 2.488, 1.815], [5.01, 3.644, 5.017], [7.355, 0.366, 0.111], [0.299, 5.589, 6.189], [6.614, 5.752, 7.466], [0.144, 3.819, 2.21], [4.359, 3.404, 8.233], [3.426, 5.87, 5.254], [8.503, 1.164, 4.858], [4.001, 6.811, 7.788], [5.25, 5.76, 1.09], [7.268, 0.519, 4.936], [6.751, 2.68, 8.157], [2.246, 0.204, 7.97], [8.076, 3.106, 8.716], [1.445, 4.59, 6.251], [2.281, 4.479, 3.663], [3.664, 3.628, 5.877], [7.661, 7.6, 0.016], [0.098, 7.602, 7.71], [2.669, 6.331, 8.298], [5.499, 6.068, 3.95], [2.428, 6.564, 1.017], [5.149, 7.082, 0.173], [5.059, 1.125, 7.282], [3.185, 1.511, 3.992], [2.784, 1.416, 8.634], [3.096, 7.493, 1.845], [7.182, 4.604, 4.809], [4.859, 0.837, 5.956], [0.051, 8.044, 2.289], [6.094, 5.634, 2.527], [0.392, 2.194, 0.091], [1.721, 1.055, 2.143], [3.588, 3.656, 0.849]], "H": [[7.669, 4.142, 6.801], [1.95, 3.488, 3.427], [0.59, 2.951, 2.671], [5.046, 7.798, 5.22], [5.357, 1.29, 2.715], [6.293, 7.817, 7.263]]}}, "run_times": ["melt and quenches on learned NEPs in LAMMPS, and an anneal on PET-MAD-S 1.6, 6 runs (102 to 103 atoms): 7,779 to 8,349 s each on 4 vCPUs (AMD EPYC).", "r²SCAN+rVV10 relaxation in VASP, 6 runs (102 to 103 atoms): 269 to 588 s each on 16 vCPUs (AMD EPYC, Intel Xeon).", "a step, with no result, 4 runs: 28 to 49 s each on 16 vCPUs (AMD EPYC, Intel Xeon).", "r²SCAN+rVV10 elastic constants in VASP, 6 runs (102 to 103 atoms): 452 to 899 s each on 16 vCPUs (AMD EPYC).", "HSE06 levels in VASP, 4 runs (102 to 103 atoms): 66 to 415 s each on 16 vCPUs (AMD EPYC).", "r²SCAN optical spectrum in VASP, 4 runs (102 to 103 atoms): 176 to 374 s each on 16 vCPUs (AMD EPYC, Intel Xeon)."]}